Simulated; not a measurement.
{"material": "LaH₂ on AlGaN₂(10-10)", "family": "contacts to nitride semiconductors", "design": {"semiconductor": "AlGaN2", "face": "(10-10)", "contact": "LaH2"}, "name": "LaH₂ on AlGaN₂(10-10)", "semiconductor": "AlGaN2", "semiconductor_face": "(10-10)", "contact": "LaH2", "contact_structure": "relaxed from COD 1538926", "contact_space_group": "Fm-3m", "spin": "none, so any magnetic order is left out", "terminating_element": null, "segregated_element": null, "method": "Periodic cells of alternating semiconductor and contact, each with two interfaces and its own orientation of the contact, which takes the strain. The learned potential PET-MAD chose each cell's endings and arrangement. Our DFT code then relaxed all but the semiconductor's middle in r²SCAN (PAW, 480 eV). A barrier joins r²SCAN's Fermi level to the bulk's HSE06 band edges through the electrostatic potential in that middle, with spin–orbit coupling in the valence edge. It is the named face's, and the interface energy is the mean of that face's and the opposite one's. The interface energy is against the bulk semiconductor and the strained contact, whose strain energy is the learned potential's, at the chemical potentials given, which are in the middle of any range that is left free, and against the pure element for any added atoms. That with no reservoir has each cell at the potentials that favour it least, of those that the two crystals allow with the difference between the two mixed elements held as given. A relaxation has settled once its forces are under 0.12 eV/Å and the next step promises under 0.03 eV, or once they are under 0.35 eV/Å and two steps have gained under 0.03 eV.", "check_against_measurements": {"summary": "This method failed its comparison with measurements on such contacts. Against published electron barriers of 13 contacts on GaN and AlN, it was 1.16 eV off (root mean square), though studies of n-type and p-type layers differ by more than that among themselves. Within one study, the difference between two contacts was 1.00 eV off, which is worse than the 0.42 eV of predicting none. AlGaN₂, BN, most compounds and interface energies are unchecked. That comparison came before the search was made to favour stoichiometric faces, and a rerun of most of its cases was still worse than predicting none. The calculated gaps of GaN and AlN are 3.15 and 5.61 eV, against a measured 3.43 (Liu et al., MRS Proceedings) and 6.02 (Physical Review B 82, 075208, 2010). So these values are this method's, and aren't known to be a real contact's.", "properties": {}}, "notes": ["with one cell, the barrier is that of the arrangement found, and another search could give a different one", "this face is nonpolar, but the ordered crystal's two sides differ, so the barrier is one side's, and is rough, as the potential's slope in the semiconductor's middle is followed in a straight line to the face", "every interface is clean and at 0 K; the search lets the outer 3 to 4 Å of each crystal mix, which for a reactive metal can take up most or all of the contact, as that may be only 11 Å thick", "the search is short and can miss the lowest arrangement, and the barriers have no image lowering or band bending", "the k-mesh is shifted to leave out the zone's centre, so states at a band's very edge aren't sampled; a negative barrier means that the Fermi level lies in the band, and its size is rough", "VASP supplied the band edges' small steps from the k-mesh to the true extrema, and the spin–orbit shift", "the two mixed elements' chemical potentials differ as the energies of formation of AlN and GaN do, or as nearly as the contact allows", "in choosing the cells, any more or less N than a stoichiometric face has was priced at whichever end of the semiconductor's range of chemical potentials favours it least", "AlGaN₂ is an ordered crystal, which stands for the alloy with equal parts"], "electron_barrier_eV": 2.11, "hole_barrier_eV": 2.07, "hse06_band_gap_eV": 4.18, "interface_energy_J_per_m2": 0.45, "interface_energy_with_no_reservoir_J_per_m2": 1.33, "values_are": "means over the cells", "cells_without_a_result": 0, "barrier_standard_error_eV": 0.27, "barrier_standard_error_is": "from the 0.27 eV by which such a contact's cells usually scatter", "chemical_potentials_against_the_elements_eV": {"Al": -2.6, "Ga": -0.65, "N": -0.65, "La": -1.11, "H": -0.56}, "cells": [{"contact_face": "(100)", "contact_strains_percent": [6.4, -6.1], "area_angstrom2": 64.1, "formula": "H32Al36Ga38La20N78", "electron_barrier_eV": 2.11, "hole_barrier_eV": 2.07, "interface_energy_J_per_m2": 0.45, "rough_electron_barrier_at_the_opposite_face_eV": 1.88, "k_mesh": [4, 4, 1], "largest_force_eV_per_angstrom": 0.074, "relaxation_settled": true, "thickest_mixed_layer_angstrom": 1.2, "contact_atoms": 52, "contact_atoms_over_3.6_angstrom_from_the_semiconductors": 27, "structure_from_the_learned_potential": {"lattice_angstrom": [[3.145, 5.098, 0.0], [-9.436, 5.098, 0.0], [1.311, 0.641, 38.933]], "species": ["La", "La", "La", "H", "La", "H", "H", "H", "H", "H", "H", "H", "La", "La", "N", "Ga", "La", "N", "La", "N", "N", "Ga", "Ga", "N", "N", "Al", "N", "Al", "N", "Al", "N", "Al", "Ga", "N", "N", "N", "Ga", "Ga", "N", "Ga", "N", "Al", "Al", "Al", "N", "N", "Al", "N", "N", "N", "N", "N", "Ga", "Ga", "Ga", "Ga", "Al", "N", "Al", "N", "Al", "N", "Al", "N", "Ga", "N", "Ga", "N", "Ga", "N", "Ga", "N", "Al", "N", "Al", "N", "Al", "N", "Al", "N", "Ga", "N", "Ga", "N", "Ga", "N", "Ga", "N", "Al", "N", "Al", "N", "Al", "N", "Al", "N", "Ga", "N", "Ga", "N", "Ga", "N", "Ga", "N", "Al", "N", "Al", "N", "Al", "N", "Al", "N", "Ga", "N", "Ga", "N", "Ga", "N", "Ga", "N", "Al", "N", "Al", "N", "Al", "N", "Al", "N", "Ga", "N", "Ga", "N", "Ga", "N", "Ga", "N", "Al", "Al", "Al", "Al", "N", "N", "N", "N", "N", "N", "Ga", "N", "Ga", "Ga", "N", "Ga", "Al", "Al", "Al", "N", "N", "N", "Al", "N", "Ga", "N", "N", "Ga", "N", "N", "Ga", "La", "La", "La", "N", "La", "H", "H", "H", "H", "H", "H", "H", "La", "H", "La", "La", "La", "H", "H", "H", "H", "H", "H", "H", "H", "La", "La", "La", "La", "H", "H", "H", "H", "H", "H", "H", "H"], "cartesian_positions_angstrom": [[-6.235, 6.98, -17.424], [-0.783, 0.644, -17.307], [-1.528, 4.324, -17.272], [-3.583, 5.741, -17.218], [-2.332, 7.885, -16.984], [-6.212, 4.952, -16.342], [-8.2, 6.464, -16.202], [-3.312, 3.479, -16.14], [0.552, 4.828, -16.119], [-4.505, 7.666, -16.019], [-6.653, 8.908, -15.989], [-0.964, 2.568, -15.785], [-4.356, 5.156, -14.697], [-7.879, 4.711, -14.582], [-5.258, 2.907, -14.588], [-1.492, 5.914, -14.386], [1.202, 3.871, -13.923], [-0.3, 0.372, -13.347], [-1.882, 2.398, -13.315], [-0.033, 5.632, -13.182], [-6.293, 5.606, -13.127], [-5.711, 7.373, -13.036], [-3.131, 7.597, -13.034], [-2.947, 5.672, -13.006], [-0.039, 3.212, -11.526], [-6.321, 10.207, -11.468], [-6.313, 8.272, -11.429], [-0.074, 5.112, -11.333], [-3.091, 3.182, -11.344], [-6.294, 5.092, -11.324], [-3.116, 8.308, -11.285], [-3.108, 5.05, -11.268], [1.504, 2.526, -10.539], [-7.911, 5.659, -10.494], [1.564, 5.681, -10.492], [-4.715, 5.675, -10.426], [-1.498, 7.632, -10.428], [-4.713, 7.631, -10.39], [-1.566, 5.677, -10.365], [-1.539, 2.563, -10.371], [1.561, 3.194, -8.699], [1.572, 5.093, -8.654], [-7.882, 5.114, -8.647], [-4.72, 5.096, -8.602], [-4.725, 8.318, -8.621], [-4.71, 3.207, -8.612], [-1.565, 5.11, -8.573], [-1.556, 3.214, -8.588], [-6.307, 5.68, -7.733], [-0.009, 0.574, -7.733], [0.02, 5.675, -7.709], [-3.151, 5.681, -7.701], [-6.31, 7.645, -7.736], [-3.143, 7.646, -7.71], [0.02, 2.538, -7.712], [-3.141, 2.54, -7.699], [-3.147, 5.106, -5.888], [-3.144, 3.213, -5.897], [0.007, 5.103, -5.892], [0.005, 3.208, -5.907], [-6.294, 5.11, -5.902], [-3.146, 8.313, -5.904], [-0.001, 0.006, -5.904], [-6.296, 8.305, -5.92], [-4.718, 2.55, -4.994], [-1.573, 5.681, -4.994], [-1.573, 2.55, -4.994], [1.573, 5.681, -4.994], [-4.718, 7.647, -4.994], [-4.718, 5.681, -4.994], [1.573, 2.55, -4.994], [-7.864, 5.681, -4.994], [-1.573, 5.109, -3.178], [-1.573, 3.217, -3.178], [1.573, 5.109, -3.178], [1.573, 3.217, -3.178], [-4.718, 5.109, -3.178], [-4.718, 3.217, -3.178], [-7.864, 5.109, -3.178], [-4.718, 8.314, -3.178], [-3.145, 2.55, -2.27], [0.0, 5.681, -2.27], [0.0, 2.55, -2.27], [0.0, 0.584, -2.27], [-3.145, 7.647, -2.27], [-3.145, 5.681, -2.27], [-6.291, 7.647, -2.27], [-6.291, 5.681, -2.27], [0.0, 5.109, -0.454], [0.0, 3.217, -0.454], [0.0, 0.012, -0.454], [-6.291, 8.314, -0.454], [-3.145, 5.109, -0.454], [-3.145, 3.217, -0.454], [-6.291, 5.109, -0.454], [-3.145, 8.314, -0.454], [-1.573, 2.55, 0.454], [1.573, 5.681, 0.454], [1.573, 2.55, 0.454], [-7.864, 5.681, 0.454], [-4.718, 2.55, 0.454], [-1.573, 5.681, 0.454], [-4.718, 7.647, 0.454], [-4.718, 5.681, 0.454], [1.573, 5.109, 2.27], [1.573, 3.217, 2.27], [-7.864, 5.109, 2.27], [-4.718, 8.314, 2.27], [-1.573, 5.109, 2.27], [-1.573, 3.217, 2.27], [-4.718, 5.109, 2.27], [-4.718, 3.217, 2.27], [0.0, 2.55, 3.178], [0.0, 0.584, 3.178], [-6.291, 7.647, 3.178], [-6.291, 5.681, 3.178], [-3.145, 2.55, 3.178], [0.0, 5.681, 3.178], [-3.145, 7.647, 3.178], [-3.145, 5.681, 3.178], [0.0, 0.012, 4.994], [-6.291, 8.314, 4.994], [-6.291, 5.109, 4.994], [-3.145, 8.314, 4.994], [0.0, 5.109, 4.994], [0.0, 3.217, 4.994], [-3.145, 5.109, 4.994], [-3.145, 3.217, 4.994], [1.568, 2.558, 5.897], [-7.868, 5.691, 5.894], [-4.714, 7.65, 5.887], [-4.716, 5.688, 5.891], [-1.574, 2.553, 5.898], [1.569, 5.683, 5.914], [-4.716, 2.547, 5.9], [-1.568, 5.682, 5.914], [-4.696, 5.096, 7.675], [-7.876, 5.124, 7.683], [1.556, 5.11, 7.719], [-1.56, 5.115, 7.725], [-1.583, 3.22, 7.729], [-4.705, 8.33, 7.727], [-4.71, 3.206, 7.736], [1.559, 3.211, 7.744], [-6.283, 5.694, 8.546], [-3.148, 5.69, 8.601], [-6.268, 7.651, 8.576], [-0.009, 0.593, 8.615], [-3.142, 7.636, 8.626], [-0.045, 2.57, 8.648], [0.007, 5.668, 8.678], [-3.131, 2.537, 8.657], [-6.245, 5.085, 10.285], [-6.322, 10.192, 10.39], [-3.167, 5.111, 10.39], [-3.126, 3.233, 10.45], [-6.296, 8.29, 10.48], [-3.152, 8.307, 10.5], [0.027, 5.102, 10.518], [-0.022, 3.2, 10.532], [-7.895, 7.426, 11.02], [-7.834, 5.578, 11.261], [-4.744, 5.667, 11.305], [-4.654, 2.599, 11.319], [-1.608, 5.665, 11.364], [1.626, 5.545, 11.477], [-4.75, 7.626, 11.493], [-1.698, 2.703, 12.261], [-6.318, 4.893, 13.209], [2.406, 4.133, 13.244], [-4.427, 3.024, 13.301], [-2.748, 6.212, 13.442], [0.388, 3.309, 14.342], [-1.509, 0.926, 14.569], [-6.875, 6.968, 14.591], [-2.017, 4.199, 14.598], [-5.217, 9.607, 14.667], [-4.654, 5.622, 14.814], [-3.192, 8.265, 14.866], [-4.135, 3.495, 15.69], [-1.991, 6.452, 15.737], [0.566, 1.338, 15.913], [-0.194, 4.99, 16.024], [-4.991, 7.594, 16.08], [-2.921, 8.2, 17.366], [-2.184, 4.329, 17.313], [1.784, 5.702, 17.308], [-6.949, 6.917, 17.356], [-0.544, 6.931, 17.455], [0.165, 3.152, 17.437], [-5.305, 9.602, 17.405], [-4.513, 5.557, 17.39], [-6.476, 5.03, 18.77], [-2.556, 6.25, 18.826], [-1.768, 2.467, 18.784], [2.158, 3.783, 18.759], [-4.526, 5.603, 20.129], [-0.536, 6.908, 20.132], [0.199, 3.113, 20.135], [-5.316, 9.585, 20.143], [-2.191, 4.299, 20.227], [1.782, 5.682, 20.224], [-6.927, 6.934, 20.191], [-2.918, 8.244, 20.198]]}, "structure_relaxed_in_r2scan": {"lattice_angstrom": [[3.145, 5.098, 0.0], [-9.436, 5.098, 0.0], [1.296, 0.645, 38.968]], "species": ["La", "La", "La", "H", "La", "H", "H", "H", "H", "H", "H", "H", "La", "La", "N", "Ga", "La", "N", "La", "N", "N", "Ga", "Ga", "N", "N", "Al", "N", "Al", "N", "Al", "N", "Al", "Ga", "N", "N", "N", "Ga", "Ga", "N", "Ga", "N", "Al", "Al", "Al", "N", "N", "Al", "N", "N", "N", "N", "N", "Ga", "Ga", "Ga", "Ga", "Al", "N", "Al", "N", "Al", "N", "Al", "N", "Ga", "N", "Ga", "N", "Ga", "N", "Ga", "N", "Al", "N", "Al", "N", "Al", "N", "Al", "N", "Ga", "N", "Ga", "N", "Ga", "N", "Ga", "N", "Al", "N", "Al", "N", "Al", "N", "Al", "N", "Ga", "N", "Ga", "N", "Ga", "N", "Ga", "N", "Al", "N", "Al", "N", "Al", "N", "Al", "N", "Ga", "N", "Ga", "N", "Ga", "N", "Ga", "N", "Al", "N", "Al", "N", "Al", "N", "Al", "N", "Ga", "N", "Ga", "N", "Ga", "N", "Ga", "N", "Al", "Al", "Al", "Al", "N", "N", "N", "N", "N", "N", "Ga", "N", "Ga", "Ga", "N", "Ga", "Al", "Al", "Al", "N", "N", "N", "Al", "N", "Ga", "N", "N", "Ga", "N", "N", "Ga", "La", "La", "La", "N", "La", "H", "H", "H", "H", "H", "H", "H", "La", "H", "La", "La", "La", "H", "H", "H", "H", "H", "H", "H", "H", "La", "La", "La", "La", "H", "H", "H", "H", "H", "H", "H", "H"], "cartesian_positions_angstrom": [[-6.237, 7.027, -17.519], [-0.772, 0.716, -17.348], [-1.516, 4.372, -17.344], [-3.633, 5.807, -17.35], [-2.324, 7.946, -17.026], [-6.198, 5.034, -16.366], [-8.187, 6.591, -16.17], [-3.305, 3.579, -16.161], [0.567, 4.878, -16.141], [-4.529, 7.687, -16.053], [-6.657, 8.957, -16.01], [-0.955, 2.632, -15.751], [-4.372, 5.218, -14.737], [-7.855, 4.732, -14.662], [-5.316, 2.956, -14.599], [-1.504, 5.936, -14.43], [1.198, 3.865, -14.011], [-0.321, 0.324, -13.347], [-1.854, 2.353, -13.353], [-0.054, 5.629, -13.193], [-6.319, 5.64, -13.11], [-5.703, 7.393, -13.0], [-3.093, 7.619, -13.018], [-2.969, 5.706, -13.014], [-0.032, 3.208, -11.505], [-6.323, 10.194, -11.471], [-6.294, 8.273, -11.374], [-0.072, 5.108, -11.352], [-3.085, 3.194, -11.342], [-6.306, 5.105, -11.324], [-3.111, 8.321, -11.262], [-3.114, 5.062, -11.287], [1.512, 2.526, -10.535], [-7.917, 5.664, -10.478], [1.56, 5.684, -10.49], [-4.717, 5.682, -10.418], [-1.489, 7.636, -10.433], [-4.706, 7.636, -10.376], [-1.565, 5.684, -10.373], [-1.535, 2.567, -10.383], [1.562, 3.199, -8.682], [1.57, 5.098, -8.662], [-7.885, 5.117, -8.646], [-4.719, 5.1, -8.609], [-4.721, 8.319, -8.601], [-4.706, 3.209, -8.605], [-1.565, 5.112, -8.586], [-1.556, 3.216, -8.586], [-6.306, 5.684, -7.728], [-0.012, 0.58, -7.728], [0.018, 5.681, -7.709], [-3.148, 5.685, -7.7], [-6.311, 7.646, -7.733], [-3.138, 7.647, -7.709], [0.019, 2.542, -7.712], [-3.138, 2.543, -7.702], [-3.147, 5.107, -5.892], [-3.144, 3.213, -5.892], [0.006, 5.105, -5.898], [0.005, 3.21, -5.9], [-6.295, 5.111, -5.906], [-3.145, 8.314, -5.896], [-0.003, 0.008, -5.908], [-6.295, 8.307, -5.911], [-4.718, 2.55, -4.994], [-1.573, 5.681, -4.994], [-1.573, 2.55, -4.994], [1.573, 5.681, -4.994], [-4.718, 7.647, -4.994], [-4.718, 5.681, -4.994], [1.573, 2.55, -4.994], [-7.864, 5.681, -4.994], [-1.573, 5.109, -3.178], [-1.573, 3.217, -3.178], [1.573, 5.109, -3.178], [1.573, 3.217, -3.178], [-4.718, 5.109, -3.178], [-4.718, 3.217, -3.178], [-7.864, 5.109, -3.178], [-4.718, 8.314, -3.178], [-3.145, 2.55, -2.27], [0.0, 5.681, -2.27], [0.0, 2.55, -2.27], [0.0, 0.584, -2.27], [-3.145, 7.647, -2.27], [-3.145, 5.681, -2.27], [-6.291, 7.647, -2.27], [-6.291, 5.681, -2.27], [0.0, 5.109, -0.454], [0.0, 3.217, -0.454], [0.0, 0.012, -0.454], [-6.291, 8.314, -0.454], [-3.145, 5.109, -0.454], [-3.145, 3.217, -0.454], [-6.291, 5.109, -0.454], [-3.145, 8.314, -0.454], [-1.573, 2.55, 0.454], [1.573, 5.681, 0.454], [1.573, 2.55, 0.454], [-7.864, 5.681, 0.454], [-4.718, 2.55, 0.454], [-1.573, 5.681, 0.454], [-4.718, 7.647, 0.454], [-4.718, 5.681, 0.454], [1.573, 5.109, 2.27], [1.573, 3.217, 2.27], [-7.864, 5.109, 2.27], [-4.718, 8.314, 2.27], [-1.573, 5.109, 2.27], [-1.573, 3.217, 2.27], [-4.718, 5.109, 2.27], [-4.718, 3.217, 2.27], [0.0, 2.55, 3.178], [0.0, 0.584, 3.178], [-6.291, 7.647, 3.178], [-6.291, 5.681, 3.178], [-3.145, 2.55, 3.178], [0.0, 5.681, 3.178], [-3.145, 7.647, 3.178], [-3.145, 5.681, 3.178], [0.0, 0.012, 4.994], [-6.291, 8.314, 4.994], [-6.291, 5.109, 4.994], [-3.145, 8.314, 4.994], [0.0, 5.109, 4.994], [0.0, 3.217, 4.994], [-3.145, 5.109, 4.994], [-3.145, 3.217, 4.994], [1.569, 2.553, 5.91], [-7.868, 5.686, 5.883], [-4.718, 7.652, 5.909], [-4.714, 5.69, 5.877], [-1.571, 2.55, 5.908], [1.569, 5.682, 5.897], [-4.716, 2.546, 5.908], [-1.569, 5.683, 5.899], [-4.699, 5.1, 7.672], [-7.882, 5.114, 7.69], [1.554, 5.101, 7.714], [-1.555, 5.109, 7.722], [-1.57, 3.217, 7.717], [-4.721, 8.315, 7.741], [-4.712, 3.207, 7.727], [1.558, 3.203, 7.732], [-6.282, 5.69, 8.522], [-3.144, 5.693, 8.577], [-6.303, 7.645, 8.637], [-0.017, 0.583, 8.59], [-3.141, 7.637, 8.64], [-0.03, 2.557, 8.678], [0.008, 5.674, 8.649], [-3.119, 2.537, 8.652], [-6.256, 5.085, 10.27], [-6.327, 10.17, 10.375], [-3.159, 5.117, 10.377], [-3.115, 3.246, 10.423], [-6.349, 8.263, 10.502], [-3.134, 8.297, 10.502], [0.038, 5.095, 10.502], [-0.014, 3.196, 10.492], [-7.957, 7.408, 11.315], [-7.839, 5.508, 11.197], [-4.736, 5.675, 11.276], [-4.621, 2.614, 11.316], [-1.6, 5.681, 11.333], [1.619, 5.579, 11.442], [-4.772, 7.647, 11.463], [-1.627, 2.73, 12.241], [-6.348, 4.97, 13.187], [2.413, 4.234, 13.249], [-4.431, 3.027, 13.286], [-2.757, 6.228, 13.397], [0.414, 3.425, 14.405], [-1.58, 1.045, 14.584], [-6.816, 6.956, 14.672], [-1.984, 4.288, 14.596], [-5.159, 9.663, 14.708], [-4.651, 5.675, 14.805], [-3.2, 8.385, 14.898], [-4.132, 3.531, 15.651], [-2.095, 6.492, 15.774], [0.569, 1.42, 15.888], [-0.2, 5.042, 16.069], [-4.988, 7.66, 16.089], [-2.905, 8.258, 17.4], [-2.186, 4.377, 17.317], [1.785, 5.79, 17.287], [-6.962, 6.966, 17.346], [-0.548, 7.006, 17.481], [0.167, 3.206, 17.433], [-5.308, 9.674, 17.384], [-4.51, 5.596, 17.402], [-6.505, 5.091, 18.806], [-2.556, 6.295, 18.85], [-1.761, 2.519, 18.806], [2.159, 3.859, 18.714], [-4.522, 5.61, 20.141], [-0.528, 6.976, 20.144], [0.211, 3.183, 20.124], [-5.345, 9.666, 20.142], [-2.211, 4.342, 20.256], [1.788, 5.73, 20.248], [-6.948, 7.027, 20.197], [-2.901, 8.302, 20.197]]}}], "notes_on_the_results": {"notes": ["the search could add or remove atoms at the chemical potentials given, as if from a reservoir, and the interface energy includes what that gained; had the two crystals been their only source, with pure elements left over or the alloy's proportions shifted, the same cells would give 1.33 J/m², or less if those elements reacted in turn"]}, "run_times": ["structure search with the learned potential PET-MAD (204 atoms): 1,268 s on 16 vCPUs (AMD EPYC).", "r²SCAN relaxation in our DFT code (204 atoms): 401 s on 16 vCPUs (AMD EPYC).", "r²SCAN single point in our DFT code (204 atoms): 2,365 s on 16 vCPUs (Intel Xeon)."]}